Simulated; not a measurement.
{"title": "On bare α-Fe₂O₃(01-12), one Fe atom takes 1 OCH₃", "sort": "removal by an acid", "process": "A model of a step in thermal atomic layer etching. Materials and reagents are varied systematically, so this pair needn't be a known or workable etch.", "surface": "bare α-Fe₂O₃(01-12). The reacting atom is one of the top Fe atoms, chosen for its low coordination. It starts with 5 O as neighbours.", "notation": "Each energy is that of its equation's right side less the left, so it's negative where energy is released. What isn't in square brackets is a gas.", "series": [{"series": "On oxides, a metal atom takes 1 OCH₃", "what_changes": "the surface", "here": "bare α-Fe₂O₃(01-12)"}, {"series": "On bare α-Fe₂O₃(01-12), one Fe atom takes 1 of an anionic ligand", "what_changes": "the ligand", "here": "OCH₃"}, {"series": "On bare α-Fe₂O₃(01-12), one Fe atom takes one OCH₃ after another", "what_changes": "their number", "here": 1}], "method": {"slab": "The slab was cut from the crystal, at r²SCAN+rVV10's lattice, as a stoichiometric and nonpolar one whose ending the learned potential PET-MAD chose. Both its sides were relaxed in r²SCAN+rVV10 before its lowest atoms were held. Its ions start in high spin, in an antiferromagnetic order. The searches for lower electronic states keep that order, and no Hubbard U is used. For this record DFT relaxed all but the 50 held atoms of the slab's 150 (Fe₆₀O₉₀), in a periodic cell of 11.36 by 11.91 Å at 86° (1.35 nm²) that is 30 Å high.", "dft": "Plane-wave PAW DFT in our DFT code, with a cutoff of 570 eV (around which the plane waves fade out), the Γ point alone, Gaussian smearing of 0.02 eV and a dipole correction. Each gas is one molecule in a box, at the same cutoff. Structures were converged on r²SCAN+rVV10's own forces, to 0.03 eV/Å unless a doubt says otherwise, by our optimiser, in which a learned potential only chooses the next point. Each energy is then a single point with a search for lower electronic states, magnetic ones included. The values in HSE06-D3(BJ), rev-vdW-DF2, RPBE and ωB97M-V are such single points on r²SCAN+rVV10's structures, and not those methods' own minima or saddles. RPBE has no dispersion term, so can put a state that dispersion binds, as it does a large adsorbed molecule, far too high.", "search": "Each changed surface was searched with the potential PET-MAD-S 1.6, learned from r²SCAN without spin, with D3(BJ) added, in 432 relaxations from random starts, short hot dynamics, ligands placed anew, hops of anions and hops of protons. That potential was shown Ga in place of Fe. The lowest forms were then annealed and ranked again by a second learned potential, for further starts. Only forms in which every ligand is whole and bonded to the reacting atom, and no other metal atom has moved by over 1.6 Å, were counted. Those counts include a deeper search, from new starts and with more moves of anions, for the surface with 1 OCH₃ on its Fe atom and 1 H on its O atoms. Molecules' shapes and spins were searched with the learned potential OrbMol-v2. DFT relaxed the lowest one or few of each, and its own lowest is given. A lower form may exist."}, "known_errors": ["This sort missed our check against whether acetylacetone etches oxide powders continuously, a little or not at all, which tests only an order. Over 9 cases, the energy of an atom's whole removal from one flat face in r²SCAN+rVV10 put 7 of 20 like pairs (35%) in the measured order, where the mark was 75% and chance gives 50%. So these energies alone don't tell which oxides an acid etches. No other acid was tested. Split afterwards, 4 of 6 pairs of one valence were right, but only 3 of the other 14. The likely reason is that these energies lack the entropy of the gas that is used up, and so favour a metal that takes more ligands.", "A search with twice the effort and another seed led DFT to a form of one of the changed surfaces over 0.1 eV lower in 11 of 46 repeated cases (by up to 1.33 eV). Those repeats were made without any deeper search. On halides, slabs with 1.5 to 2.1 times the atoms changed 12 cases' energies by 0.076 eV on average (2.1% of their mean size), and by at most 0.22. VASP, on the same structures and where it found the same total moments, changed 26 cases' energies by 0.035 eV on average (1.3% of their mean size), and by at most 0.18. A finer k-mesh changed 24 cases' energies by 0.007 eV on average (0.2% of their mean size), and by at most 0.08.", "With two or more ligands on the atom, one search alone can miss a far lower form. ", "Molecules and crystals passed our check of the changes between like cases, against measured or tabulated enthalpies, which include the vibrations that these energies lack. r²SCAN+rVV10's mean errors, with their shares of the enthalpies' mean size, were 0.17 eV (5%) for 19 sublimations of halides, 0.10 eV (9%) for 13 gaseous dimers and adducts, 0.31 eV (33%) for 9 gas reactions that each exchange two to four F for Cl (half of it from InF₃ alone) and 0.33 eV (35%) for 4 reactions that form gaseous acetylacetonates. In the first two groups its values mostly lie above the enthalpies. On r²SCAN+rVV10's structures the four shares were 4, 8, 50 and 52% in HSE06-D3(BJ); 11, 10, 39 and 46% in rev-vdW-DF2; 43, 42, 41 and 53% in RPBE; 4, 5, 35 and 24% in ωB97M-V.", "Energies are electronic ones, extrapolated to no smearing, with no zero-point, thermal or entropy terms and no spin–orbit coupling. They hold for this slab and coverage, and the slab's size wasn't varied for this case.", "These are differences between minima. No barrier was calculated, nor any decomposition of the ligands, and each gas is the one written molecule, though some would condense or form larger ones."], "values": [{"quantity": "energy to take up the last ligand from its acid", "definition": "[the starting surface] + CH₃OH → [the surface with 1 OCH₃ on its Fe atom and 1 H on its O atoms]", "eV": {"r²SCAN+rVV10": -1.3, "HSE06-D3(BJ)": -1.23, "rev-vdW-DF2": -0.98, "RPBE": -0.35, "ωB97M-V": -1.37}, "agreement": "The 4 methods with dispersion agree on the sign, and span 0.39 eV, or 30% of r²SCAN+rVV10's value. RPBE, without dispersion, has the same sign as r²SCAN+rVV10."}], "notes": ["HSE06-D3(BJ)'s values are less sure, since the program warned of the starting surface and the surface with 1 OCH₃ on its Fe atom and 1 H on its O atoms (dispersion reference change).", "D3's coefficients for Fe switch near these structures, by a step of about 0.15 eV for each such atom, so HSE06-D3(BJ)'s values, and any that build on them, are less sure."], "states": {"about": "All of these are r²SCAN+rVV10's, unless a key names another method. An atom's number is its place in the cell, and a bonded neighbour is any atom within about 1.3 times the sum of the covalent radii. Atoms' moments are Hirshfeld's. A slab's gap and edges are those of the whole thin slab at its k-points, surface states and underside included, so they aren't the material's own. The dipole is the whole cell's, and is positive where its positive end is on top. Numbers differ from state to state. Positions are those of the reacting atom, its ligands and their bonded neighbours, or of the atoms around a vacancy, with the vacuum along +z.", "each": [{"state": "the starting surface", "formula": "Fe₆₀O₉₀", "bonded_neighbours_Å": {"Fe35": "O137 1.84, O134 1.89, O103 1.97, O101 1.98, O102 2.18"}, "bonds_that_tie_it_to_the_surface_Å": {"Fe35": [1.84, 1.89, 1.97, 1.98, 2.18]}, "bader_charges_e": {"Fe35": 1.76}, "moments_muB": {"cell": 0.0, "Fe35": -3.85, "sizes on the other Fe": "3.85 to 3.90"}, "gap_eV": {"r²SCAN+rVV10": 1.35, "HSE06-D3(BJ)": 3.24}, "band_edges_from_the_vacuum_eV": {"r²SCAN+rVV10": {"highest_filled": -5.79, "lowest_empty": -4.45}, "HSE06-D3(BJ)": {"highest_filled": -6.78, "lowest_empty": -3.55}}, "dipole_e_Å": 0.01, "positions_Å": "Fe35 8.18 10.28 15.08; O101 9.91 11.05 14.50; O102 9.13 8.40 14.50; O103 7.46 10.23 13.24; O134 6.82 9.03 15.50; O137 7.30 11.84 15.50"}, {"state": "the surface with 1 OCH₃ on its Fe atom and 1 H on its O atoms", "formula": "Fe₆₀CH₄O₉₁", "other_starts_relaxed_by_dft_lie_higher_by_eV": [0.03, 0.25], "bonded_neighbours_Å": {"Fe35": "O137 1.89, O151 1.90, O134 1.92, O101 2.07, O102 2.27, O103 2.28", "H156": "O133 1.02"}, "bonds_that_tie_it_to_the_surface_Å": {"Fe35": [1.89, 1.92, 2.07, 2.27, 2.28]}, "ligands'_bonds_to_metal_atoms_Å": ["OCH₃: O151–Fe35 1.90"], "rise_from_its_starting_place_Å": 0.31, "bader_charges_e": {"Fe35": 1.82, "O151": -1.16, "sum over the ligands": -0.6}, "moments_muB": {"cell": 0.0, "Fe35": -3.9, "O151": -0.18, "sizes on the other Fe": "3.81 to 3.91"}, "gap_eV": {"r²SCAN+rVV10": 1.24, "HSE06-D3(BJ)": 3.05}, "band_edges_from_the_vacuum_eV": {"r²SCAN+rVV10": {"highest_filled": -5.66, "lowest_empty": -4.42}, "HSE06-D3(BJ)": {"highest_filled": -6.68, "lowest_empty": -3.63}}, "dipole_e_Å": 0.05, "positions_Å": "Fe35 8.31 10.23 15.39; O101 9.97 11.05 14.47; O102 9.17 8.37 14.43; O103 7.49 10.19 13.26; O133 11.69 9.46 15.68; O134 6.83 9.02 15.50; O137 7.31 11.83 15.50; O151 9.38 9.72 16.88; C152 9.02 8.63 17.68; H153 8.78 7.73 17.07; H154 9.84 8.37 18.35; H155 8.12 8.84 18.27; H156 10.83 9.44 16.23"}, {"state": "CH₃OH", "formula": "CH₄O", "bonded_neighbours_Å": {"H1": "O2 0.96"}, "bader_charges_e": {"H1": 0.56, "O2": -1.11}}]}, "run_times": ["r²SCAN+rVV10 relaxation in our DFT code, with the learned potential PET-MAD choosing the steps, 4 runs (150 to 156 atoms): 288 to 4,594 s each on 16 vCPUs (AMD EPYC, Intel Xeon).", "r²SCAN+rVV10 single point in our DFT code, with a search for lower electronic states, 4 runs (150 to 156 atoms): 230 to 498 s each on 16 vCPUs (AMD EPYC, Intel Xeon).", "search for low forms with the learned potential PET-MAD and D3(BJ), 4 runs (152 to 156 atoms): 1,024 to 3,740 s each on 16 vCPUs (AMD EPYC, Intel Xeon).", "search for low forms with the learned potential PET-MAD and D3(BJ) (150 atoms): 2,858 s on 32 vCPUs (AMD EPYC).", "rev-vdW-DF2 single point in our DFT code, with a search for lower electronic states, 2 runs (150 to 156 atoms): 80 to 264 s each on 16 vCPUs (AMD EPYC, Intel Xeon Platinum 8488C).", "RPBE single point in our DFT code, with a search for lower electronic states, 2 runs (150 to 156 atoms): 80 to 92 s each on 16 vCPUs (AMD EPYC).", "HSE06-D3(BJ) single point in our DFT code, with a search for lower electronic states (150 atoms): 29 s on one H200.", "ωB97M-V single point in our DFT code, with a search for lower electronic states, 2 runs (150 to 156 atoms): 61 to 78 s each on one H100.", "anneals by molecular dynamics, and relaxations with a learned potential, and not DFT (156 atoms): 96 s on one shared H100.", "HSE06-D3(BJ) single point in our DFT code, with a search for lower electronic states (156 atoms): 38 s on one H100.", "search for a molecule's low forms with the learned potential OrbMol-v2 (6 atoms): 9 s on 8 vCPUs (Intel Xeon).", "r²SCAN+rVV10 relaxation of a molecule in our DFT code, with the learned potential OrbMol-v2 choosing the steps (6 atoms): 14 s on 16 vCPUs (AMD EPYC).", "r²SCAN+rVV10 single point of a molecule in our DFT code, with a search for lower electronic states (6 atoms): 38 s on 8 vCPUs (AMD EPYC).", "rev-vdW-DF2 single point of a molecule in our DFT code, with a search for lower electronic states (6 atoms): 20 s on 8 vCPUs (AMD EPYC).", "RPBE single point of a molecule in our DFT code, with a search for lower electronic states (6 atoms): 15 s on 8 vCPUs (AMD EPYC).", "HSE06-D3(BJ) single point of a molecule in our DFT code, with a search for lower electronic states (6 atoms): 24 s on 8 vCPUs (AMD EPYC).", "ωB97M-V single point of a molecule in our DFT code, with a search for lower electronic states (6 atoms): 80 s on 8 vCPUs (AMD EPYC)."]}